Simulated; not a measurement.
{"formula": "CdMoTeO6", "space_group": "P-42_1m", "property": "the band gap in LAK, TASK, mTASK or HLE17, semilocal stand-ins for a hybrid", "method": {"name": "a meta-GGA made for gaps, starting from the crystal as relaxed in r²SCAN+rVV10", "program": "VASP 6.6.1", "settings": {"functional": "LAK"}, "run_in": "LAK", "in_general": "Each meta-GGA is self-consistent on the ground state's structure and magnetic order, without spin–orbit coupling. Against measured gaps, our mean signed errors for s–p semiconductors and for insulators over 4.5 eV were: TASK +0.1 and −0.5 eV, mTASK +0.4 and +0.5, LAK −0.2 and −2.4, HLE17 −0.3 and −1.7, and r²SCAN −0.6 and −2.5. All were low for oxides with empty d shells, and TASK averaged −0.7 in oxides and fluorides. VASP gives the levels, and our own scripts find the band edges. Any check in GPAW calls Libxc through a wrapper of our own for LAK and HLE17, and makes some of its PAW files afresh."}, "structure": {"cell": {"a": 5.261, "c": 8.991}, "sites": [["Cd", "2a", 0, 0, 0], ["Mo", "2c", 0, 0.5, 0.3155], ["Te", "2c", 0, 0.5, 0.7383], ["O", "4e", 0.1821, 0.6821, 0.4321], ["O", "4e", 0.2823, 0.7823, 0.7869], ["O", "4e", 0.306, 0.806, 0.1258]], "relaxed_in": "r²SCAN+rVV10", "starting_structure": "a measured one from the Crystallography Open Database"}, "values": {"band_gap_in_LAK_in_eV": 3.49, "excess_of_the_least_direct_gap_over_the_band_gap_in_LAK_in_eV": 0.09}, "notes_on_the_results": {"notes": ["Band gap in LAK, by VASP, on the structure that r²SCAN+rVV10 gave: 3.49 eV, indirect, from a point near k = (0.17, 0.04, 0.5) to a point near k = (0.48, 0, 0.44). The least direct gap is 3.58 eV, at a point near k = (0.44, 0, 0.5). Here k is in the reciprocal axes of the conventional cell.", "Band gap in r²SCAN+rVV10 itself, by our DFT code in the ground state: 3.46 eV, indirect, from a point near k = (0.21, 0, 0.5) to a point near k = (0.46, 0, 0.5)."]}, "run_times": {"this_calculation": ["VASP, LAK ground state and band-edge search (18 atoms, 36 k-points): 6.3 min on 16 vCPUs (Intel Xeon)."]}}